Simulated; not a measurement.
{"material": "amorphous Al₀.₇Ti₀.₃O₁.₄₁N₀.₁₆ on 4H-SiC", "family": "amorphous insulators on GaN and silicon carbide", "design": {"channel": "4H-SiC", "host": "Al", "guest": "Ti", "share": 0.3, "nitrogen": 0.1}, "what": "one periodic stack of amorphous Al₀.₇Ti₀.₃O₁.₄₁N₀.₁₆ and 4H-SiC(0001), with two interfaces", "formula": "Al30Ti13C120H24N8O71Si120", "method": "Quenched from the melt with the learned potential PET-MAD, and partly relaxed in r²SCAN with the channel's inner planes held. The barriers use this stack's line-up, HSE06 edges for the channel, and dielectric-dependent PBE0 edges for the vibrating glass. The channel is two mirrored halves, whose backs are capped with hydrogen and face each other across a gap.", "check_against_measurements": {"summary": "Barriers for holes were compared with 18 photoemission values from three groups, mostly of simple oxides on GaN. A change of insulator within one group's values was 0.63 eV off, against 1.03 eV for predicting no change, but among the metal oxides alone it was hardly better than predicting no change. Barriers for electrons failed the same check (1.6 eV off, no better than no change), and oxynitrides, the interface's own dipole and the other properties are unchecked.", "properties": {"barrier for holes": {"bar": "missed, with an error in a change of 0.63 eV, where 0.5 was allowed and predicting no change gives 1.03", "least_change_taken_as_resolved": "0.65 eV"}}, "failed": {"barrier for electrons": "an error in a change of 1.63 eV, against a bar of 0.50 and 1.60 for predicting no change"}}, "known_limit": "Against 12 measured cases on GaN and SiC, ten of this method's conduction edges were within about 0.8 eV, as often high as low. MgO's was about 3 eV too low, and that of an oxide of Al and Ti 1.5 eV too high. So a change in the barrier for electrons between insulators was no better than predicting none.", "caveats": ["By our own rule, a cell is partly crystallised if its cations' strongest Bragg peak is over half a perfect crystal's. Glassy ones have 0.15 to 0.4 of it, and some lie between.", "The hybrid's gaps of these glasses can miss those of real films by about 2 eV either way. Silica's is 9.9 eV against a measured 8.9 (Afanas'ev and Stesmans, 2000), and MgO's barriers on GaN are 2.3 eV for holes and 0.1 for electrons, against a measured 1.2 and 2.8 (Supardan and colleagues, 2019)."], "why_null": "On GaN, this method put the conduction edge about 3 eV too low for MgO, and 1.5 eV too high for an oxide of Al and Ti, so it gives no barrier for electrons for insulators like those.", "against_photoemission": "This very pair wasn't compared. In the check's Al₂O₃ on 4H-SiC, the insulator's conduction edge over the channel's valence edge is 0.82 eV below one group's measured value, and the barrier for holes is 0.71 eV above one group's measured value. Nitrogen moves the valence edge, and this design may miss by another amount.", "quench_ps": 13.8, "partly_crystallised": false, "strongest_bragg_peak_of_the_cations": 0.274, "barriers_ev": {"electrons": null, "holes": 1.898}, "r2scan_gap_at_one_k_point_ev": 0.902, "largest_force_left_ev_angstrom": 0.344, "structure_from_learned_potential": {"lattice_angstrom": [[9.228, 5.328, 0.0], [-9.228, 5.328, 0.0], [0.0, 0.0, 44.64]], "sites_fractional": [["Si", 0.0004, 0.5005, 0.6137], ["Si", 0.1678, 0.8414, 0.6138], ["Si", 0.9997, 0.0036, 0.6131], ["Si", 0.1686, 0.338, 0.6135], ["Si", 0.3391, 0.6713, 0.6145], ["Si", 0.3379, 0.1693, 0.6122], ["Si", 0.5033, 0.5022, 0.6159], ["Si", 0.6691, 0.8406, 0.6134], ["Si", 0.4989, 0.9998, 0.6127], ["Si", 0.67, 0.3404, 0.6141], ["Si", 0.8431, 0.6732, 0.6145], ["Si", 0.8371, 0.1694, 0.6129], ["C", 0.1679, 0.6705, 0.6016], ["C", 0.3344, 0.002, 0.5985], ["C", 0.1688, 0.17, 0.6004], ["C", 0.3369, 0.5026, 0.6006], ["C", 0.5027, 0.8362, 0.5986], ["C", 0.5033, 0.3378, 0.5994], ["C", 0.6712, 0.6709, 0.6021], ["C", 0.8354, 0.0036, 0.5988], ["C", 0.6687, 0.1706, 0.601], ["C", 0.8363, 0.504, 0.5998], ["C", 0.0024, 0.8387, 0.5991], ["C", 0.002, 0.3365, 0.599], ["Si", 0.1668, 0.6673, 0.5582], ["Si", 0.3332, 0.9999, 0.5569], ["Si", 0.1669, 0.1674, 0.5576], ["Si", 0.3342, 0.5004, 0.558], ["Si", 0.5003, 0.8335, 0.5571], ["Si", 0.5007, 0.3344, 0.5574], ["Si", 0.6672, 0.6671, 0.5584], ["Si", 0.8334, 0.0004, 0.557], ["Si", 0.6669, 0.1675, 0.5578], ["Si", 0.8336, 0.5007, 0.5575], ["Si", 0.0002, 0.834, 0.5572], ["Si", 0.0003, 0.334, 0.5571], ["C", 0.1667, 0.5, 0.5435], ["C", 0.3333, 0.8333, 0.5435], ["C", 0.1667, 1.0, 0.5435], ["C", 0.3333, 0.3333, 0.5435], ["C", 0.5, 0.6667, 0.5435], ["C", 0.5, 0.1667, 0.5435], ["C", 0.6667, 0.5, 0.5435], ["C", 0.8333, 0.8333, 0.5435], ["C", 0.6667, 1.0, 0.5435], ["C", 0.8333, 0.3333, 0.5435], ["C", 0.0, 0.6667, 0.5435], ["C", 0.0, 0.1667, 0.5435], ["Si", 0.1667, 0.5, 0.5011], ["Si", 0.3333, 0.8333, 0.5011], ["Si", 0.1667, 1.0, 0.5011], ["Si", 0.3333, 0.3333, 0.5011], ["Si", 0.5, 0.6667, 0.5011], ["Si", 0.5, 0.1667, 0.5011], ["Si", 0.6667, 0.5, 0.5011], ["Si", 0.8333, 0.8333, 0.5011], ["Si", 0.6667, 1.0, 0.5011], ["Si", 0.8333, 0.3333, 0.5011], ["Si", 0.0, 0.6667, 0.5011], ["Si", 0.0, 0.1667, 0.5011], ["C", 0.1667, 0.6667, 0.487], ["C", 0.3333, 0.0, 0.487], ["C", 0.1667, 0.1667, 0.487], ["C", 0.3333, 0.5, 0.487], ["C", 0.5, 0.8333, 0.487], ["C", 0.5, 0.3333, 0.487], ["C", 0.6667, 0.6667, 0.487], ["C", 0.8333, 0.0, 0.487], ["C", 0.6667, 0.1667, 0.487], ["C", 0.8333, 0.5, 0.487], ["C", 0.0, 0.8333, 0.487], ["C", 0.0, 0.3333, 0.487], ["Si", 0.1667, 0.6667, 0.4447], ["Si", 0.3333, 0.0, 0.4447], ["Si", 0.1667, 0.1667, 0.4447], ["Si", 0.3333, 0.5, 0.4447], ["Si", 0.5, 0.8333, 0.4447], ["Si", 0.5, 0.3333, 0.4447], ["Si", 0.6667, 0.6667, 0.4447], ["Si", 0.8333, 0.0, 0.4447], ["Si", 0.6667, 0.1667, 0.4447], ["Si", 0.8333, 0.5, 0.4447], ["Si", 0.0, 0.8333, 0.4447], ["Si", 0.0, 0.3333, 0.4447], ["C", 1.0, 0.5, 0.4307], ["C", 0.1667, 0.8333, 0.4307], ["C", 0.0, 0.0, 0.4307], ["C", 0.1667, 0.3333, 0.4307], ["C", 0.3333, 0.6667, 0.4307], ["C", 0.3333, 0.1667, 0.4307], ["C", 0.5, 0.5, 0.4307], ["C", 0.6667, 0.8333, 0.4307], ["C", 0.5, 1.0, 0.4307], ["C", 0.6667, 0.3333, 0.4307], ["C", 0.8333, 0.6667, 0.4307], ["C", 0.8333, 0.1667, 0.4307], ["Si", 1.0, 0.5, 0.3883], ["Si", 0.1667, 0.8333, 0.3883], ["Si", 0.0, 0.0, 0.3883], ["Si", 0.1667, 0.3333, 0.3883], ["Si", 0.3333, 0.6667, 0.3883], ["Si", 0.3333, 0.1667, 0.3883], ["Si", 0.5, 0.5, 0.3883], ["Si", 0.6667, 0.8333, 0.3883], ["Si", 0.5, 1.0, 0.3883], ["Si", 0.6667, 0.3333, 0.3883], ["Si", 0.8333, 0.6667, 0.3883], ["Si", 0.8333, 0.1667, 0.3883], ["C", 0.1667, 0.6667, 0.3742], ["C", 0.3333, 0.0, 0.3742], ["C", 0.1667, 0.1667, 0.3742], ["C", 0.3333, 0.5, 0.3742], ["C", 0.5, 0.8333, 0.3742], ["C", 0.5, 0.3333, 0.3742], ["C", 0.6667, 0.6667, 0.3742], ["C", 0.8333, 0.0, 0.3742], ["C", 0.6667, 0.1667, 0.3742], ["C", 0.8333, 0.5, 0.3742], ["C", 0.0, 0.8333, 0.3742], ["C", 0.0, 0.3333, 0.3742], ["H", 0.1667, 0.6667, 0.3502], ["H", 0.3333, 0.0, 0.3502], ["H", 0.1667, 0.1667, 0.3502], ["H", 0.3333, 0.5, 0.3502], ["H", 0.5, 0.8333, 0.3502], ["H", 0.5, 0.3333, 0.3502], ["H", 0.6667, 0.6667, 0.3502], ["H", 0.8333, 0.0, 0.3502], ["H", 0.6667, 0.1667, 0.3502], ["H", 0.8333, 0.5, 0.3502], ["H", 0.0, 0.8333, 0.3502], ["H", 0.0, 0.3333, 0.3502], ["Si", 0.9993, 0.5043, 0.9984], ["Si", 0.1666, 0.8333, 0.9986], ["Si", 0.9965, 0.0008, 0.0004], ["Si", 0.1663, 0.3315, 0.9957], ["Si", 0.3336, 0.6689, 0.9977], ["Si", 0.3318, 0.1656, 0.0016], ["Si", 0.5031, 0.4994, 0.9977], ["Si", 0.6654, 0.8351, 0.001], ["Si", 0.5006, 0.004, 0.9989], ["Si", 0.6675, 0.3339, 0.002], ["Si", 0.8324, 0.6712, 0.0016], ["Si", 0.8338, 0.1686, 0.9994], ["C", 0.1667, 0.6667, 0.0132], ["C", 0.3321, 0.9993, 0.0142], ["C", 0.1648, 0.1677, 0.0133], ["C", 0.3343, 0.5, 0.0112], ["C", 0.4982, 0.835, 0.0135], ["C", 0.5002, 0.3342, 0.0145], ["C", 0.6647, 0.6672, 0.0142], ["C", 0.8316, 0.0011, 0.0149], ["C", 0.6675, 0.1682, 0.0145], ["C", 0.8336, 0.503, 0.0141], ["C", 0.0009, 0.8356, 0.0139], ["C", 0.0026, 0.3376, 0.0123], ["Si", 0.1669, 0.6664, 0.0558], ["Si", 0.3331, 0.9994, 0.0563], ["Si", 0.1661, 0.1673, 0.056], ["Si", 0.3332, 0.4998, 0.0549], ["Si", 0.4992, 0.8335, 0.056], ["Si", 0.5, 0.3338, 0.0566], ["Si", 0.6657, 0.6664, 0.0565], ["Si", 0.833, 0.0003, 0.0566], ["Si", 0.6667, 0.1665, 0.0564], ["Si", 0.8338, 0.5004, 0.0566], ["Si", 0.0006, 0.834, 0.0563], ["Si", 0.0014, 0.3347, 0.0553], ["C", 0.1667, 0.5, 0.0704], ["C", 0.3333, 0.8333, 0.0704], ["C", 0.1667, 1.0, 0.0704], ["C", 0.3333, 0.3333, 0.0704], ["C", 0.5, 0.6667, 0.0704], ["C", 0.5, 0.1667, 0.0704], ["C", 0.6667, 0.5, 0.0704], ["C", 0.8333, 0.8333, 0.0704], ["C", 0.6667, 1.0, 0.0704], ["C", 0.8333, 0.3333, 0.0704], ["C", 0.0, 0.6667, 0.0704], ["C", 0.0, 0.1667, 0.0704], ["Si", 0.1667, 0.5, 0.1128], ["Si", 0.3333, 0.8333, 0.1128], ["Si", 0.1667, 1.0, 0.1128], ["Si", 0.3333, 0.3333, 0.1128], ["Si", 0.5, 0.6667, 0.1128], ["Si", 0.5, 0.1667, 0.1128], ["Si", 0.6667, 0.5, 0.1128], ["Si", 0.8333, 0.8333, 0.1128], ["Si", 0.6667, 1.0, 0.1128], ["Si", 0.8333, 0.3333, 0.1128], ["Si", 0.0, 0.6667, 0.1128], ["Si", 0.0, 0.1667, 0.1128], ["C", 0.1667, 0.6667, 0.1269], ["C", 0.3333, 0.0, 0.1269], ["C", 0.1667, 0.1667, 0.1269], ["C", 0.3333, 0.5, 0.1269], ["C", 0.5, 0.8333, 0.1269], ["C", 0.5, 0.3333, 0.1269], ["C", 0.6667, 0.6667, 0.1269], ["C", 0.8333, 0.0, 0.1269], ["C", 0.6667, 0.1667, 0.1269], ["C", 0.8333, 0.5, 0.1269], ["C", 0.0, 0.8333, 0.1269], ["C", 0.0, 0.3333, 0.1269], ["Si", 0.1667, 0.6667, 0.1692], ["Si", 0.3333, 0.0, 0.1692], ["Si", 0.1667, 0.1667, 0.1692], ["Si", 0.3333, 0.5, 0.1692], ["Si", 0.5, 0.8333, 0.1692], ["Si", 0.5, 0.3333, 0.1692], ["Si", 0.6667, 0.6667, 0.1692], ["Si", 0.8333, 0.0, 0.1692], ["Si", 0.6667, 0.1667, 0.1692], ["Si", 0.8333, 0.5, 0.1692], ["Si", 0.0, 0.8333, 0.1692], ["Si", 0.0, 0.3333, 0.1692], ["C", 1.0, 0.5, 0.1832], ["C", 0.1667, 0.8333, 0.1832], ["C", 0.0, 0.0, 0.1832], ["C", 0.1667, 0.3333, 0.1832], ["C", 0.3333, 0.6667, 0.1832], ["C", 0.3333, 0.1667, 0.1832], ["C", 0.5, 0.5, 0.1832], ["C", 0.6667, 0.8333, 0.1832], ["C", 0.5, 1.0, 0.1832], ["C", 0.6667, 0.3333, 0.1832], ["C", 0.8333, 0.6667, 0.1832], ["C", 0.8333, 0.1667, 0.1832], ["Si", 1.0, 0.5, 0.2256], ["Si", 0.1667, 0.8333, 0.2256], ["Si", 0.0, 0.0, 0.2256], ["Si", 0.1667, 0.3333, 0.2256], ["Si", 0.3333, 0.6667, 0.2256], ["Si", 0.3333, 0.1667, 0.2256], ["Si", 0.5, 0.5, 0.2256], ["Si", 0.6667, 0.8333, 0.2256], ["Si", 0.5, 1.0, 0.2256], ["Si", 0.6667, 0.3333, 0.2256], ["Si", 0.8333, 0.6667, 0.2256], ["Si", 0.8333, 0.1667, 0.2256], ["C", 0.1667, 0.6667, 0.2397], ["C", 0.3333, 0.0, 0.2397], ["C", 0.1667, 0.1667, 0.2397], ["C", 0.3333, 0.5, 0.2397], ["C", 0.5, 0.8333, 0.2397], ["C", 0.5, 0.3333, 0.2397], ["C", 0.6667, 0.6667, 0.2397], ["C", 0.8333, 0.0, 0.2397], ["C", 0.6667, 0.1667, 0.2397], ["C", 0.8333, 0.5, 0.2397], ["C", 0.0, 0.8333, 0.2397], ["C", 0.0, 0.3333, 0.2397], ["H", 0.1667, 0.6667, 0.2637], ["H", 0.3333, 0.0, 0.2637], ["H", 0.1667, 0.1667, 0.2637], ["H", 0.3333, 0.5, 0.2637], ["H", 0.5, 0.8333, 0.2637], ["H", 0.5, 0.3333, 0.2637], ["H", 0.6667, 0.6667, 0.2637], ["H", 0.8333, 0.0, 0.2637], ["H", 0.6667, 0.1667, 0.2637], ["H", 0.8333, 0.5, 0.2637], ["H", 0.0, 0.8333, 0.2637], ["H", 0.0, 0.3333, 0.2637], ["Ti", 0.2891, 0.2457, 0.9294], ["N", 0.0103, 0.6204, 0.7065], ["O", 0.7201, 0.5703, 0.6992], ["Al", 0.4923, 0.8318, 0.6729], ["Al", 0.8054, 0.9108, 0.8277], ["Al", 0.0187, 0.6435, 0.8467], ["Ti", 0.8235, 0.6997, 0.8873], ["O", 0.2119, 0.4207, 0.7654], ["O", 0.988, 0.9776, 0.8198], ["O", 0.4332, 0.2177, 0.7537], ["Ti", 0.1674, 0.0063, 0.8249], ["N", 0.4672, 0.2535, 0.9145], ["O", 0.1986, 0.6867, 0.8478], ["O", 0.385, 0.4818, 0.8196], ["Ti", 0.8209, 0.0022, 0.6797], ["O", 0.1628, 0.822, 0.9626], ["O", 0.1712, 0.5606, 0.9131], ["Ti", 0.0253, 0.7216, 0.7794], ["O", 0.8182, 0.3408, 0.6994], ["N", 0.5082, 0.0132, 0.9605], ["Al", 0.6255, 0.0968, 0.8348], ["Al", 0.7245, 0.582, 0.8171], ["O", 0.9849, 0.9959, 0.65], ["Al", 0.4176, 0.3408, 0.8179], ["O", 0.5213, 0.8521, 0.9064], ["O", 0.5228, 0.7188, 0.6982], ["Al", 0.1968, 0.7157, 0.9373], ["Al", 0.516, 0.8562, 0.9465], ["O", 0.0103, 0.7863, 0.8644], ["N", 0.6173, 0.2239, 0.8607], ["Al", 0.5599, 0.4936, 0.922], ["O", 0.4213, 0.3665, 0.7018], ["O", 0.6487, 0.1672, 0.7441], ["Al", 0.6851, 0.8619, 0.8972], ["O", 0.2045, 0.0114, 0.697], ["Al", 0.34, 0.9943, 0.6734], ["O", 0.6778, 0.7027, 0.9145], ["O", 0.5127, 0.4918, 0.9612], ["O", 0.3372, 0.8401, 0.692], ["O", 0.1691, 0.8702, 0.7979], ["O", 0.9606, 0.8157, 0.9158], ["Ti", 0.3178, 0.1835, 0.7217], ["Al", 0.1365, 0.9193, 0.8946], ["O", 0.3601, 0.6829, 0.6499], ["O", 0.6831, 0.7248, 0.8127], ["O", 0.7298, 0.5537, 0.8553], ["O", 0.9274, 0.7655, 0.7538], ["Al", 0.7264, 0.0924, 0.7732], ["O", 0.4762, 0.9285, 0.8467], ["N", 0.1681, 0.3189, 0.9564], ["O", 0.9135, 0.2591, 0.7569], ["O", 0.0879, 0.5932, 0.766], ["O", 0.8248, 0.6705, 0.9642], ["Al", 0.7371, 0.404, 0.8746], ["Al", 0.4403, 0.195, 0.8747], ["O", 0.4345, 0.7138, 0.7865], ["Al", 0.8188, 0.5082, 0.9476], ["O", 0.9107, 0.6233, 0.8122], ["O", 0.3477, 0.1687, 0.965], ["O", 0.9823, 0.4774, 0.6509], ["Al", 0.5422, 0.5647, 0.7016], ["Al", 0.2774, 0.5027, 0.9362], ["Ti", 0.9263, 0.448, 0.7364], ["O", 0.2894, 0.1687, 0.8068], ["O", 0.4438, 0.6666, 0.8586], ["Al", 0.0377, 0.8986, 0.6754], ["O", 0.1508, 0.3416, 0.6503], ["Al", 0.954, 0.15, 0.9381], ["O", 0.5066, 0.4835, 0.6524], ["Al", 0.355, 0.4621, 0.8659], ["Al", 0.5322, 0.7621, 0.7454], ["O", 0.2433, 0.8322, 0.9042], ["Al", 0.8389, 0.8392, 0.9425], ["Ti", 0.8587, 0.5331, 0.6794], ["O", 0.2653, 0.0339, 0.863], ["O", 0.7833, 0.4504, 0.7553], ["Ti", 0.0102, 0.3313, 0.6744], ["O", 0.6701, 0.3597, 0.6511], ["O", 0.4787, 0.9825, 0.649], ["O", 0.6614, 0.0124, 0.6927], ["O", 0.4206, 0.3355, 0.8573], ["N", 0.3399, 0.6808, 0.958], ["O", 0.6617, 0.8313, 0.9639], ["O", 0.6143, 0.6477, 0.74], ["Al", 0.4921, 0.6675, 0.8193], ["O", 0.9259, 0.4703, 0.8646], ["O", 0.1125, 0.4473, 0.71], ["Ti", 0.608, 0.2838, 0.7705], ["O", 0.9626, 0.2613, 0.9071], ["O", 0.8801, 0.8698, 0.6989], ["O", 0.4903, 0.165, 0.6934], ["O", 0.161, 0.1724, 0.7379], ["O", 0.829, 0.9796, 0.92], ["O", 0.8416, 0.1708, 0.9637], ["Ti", 0.0875, 0.2929, 0.7405], ["Al", 0.213, 0.6718, 0.7084], ["N", 0.3739, 0.4509, 0.9084], ["O", 0.7702, 0.8478, 0.8652], ["O", 0.855, 0.1697, 0.6498], ["O", 0.9838, 0.5232, 0.9612], ["O", 0.7439, 0.0327, 0.8162], ["O", 0.8848, 0.6838, 0.6508], ["O", 0.6747, 0.9319, 0.7545], ["O", 0.1591, 0.0916, 0.91], ["O", 0.1671, 0.3911, 0.8609], ["O", 0.6316, 0.1658, 0.7973], ["Al", 0.2622, 0.6012, 0.7709], ["O", 0.9767, 0.995, 0.9638], ["Ti", 0.0524, 0.4149, 0.885], ["Al", 0.507, 0.1752, 0.9469], ["Al", 0.498, 0.3187, 0.6688], ["O", 0.3558, 0.1677, 0.6487], ["O", 0.3355, 0.6908, 0.7369], ["O", 0.6709, 0.8669, 0.6498], ["Ti", 0.362, 0.7892, 0.871], ["Al", 0.651, 0.1655, 0.7054], ["O", 0.9628, 0.1709, 0.6988], ["Al", 0.7963, 0.7237, 0.7266], ["N", 0.7507, 0.5079, 0.9099], ["O", 0.5937, 0.4151, 0.8004], ["O", 0.1682, 0.8742, 0.6503], ["O", 0.6717, 0.3383, 0.9642]]}, "structure_after_r2scan": {"lattice_angstrom": [[9.228, 5.328, 0.0], [-9.228, 5.328, 0.0], [0.0, 0.0, 44.64]], "sites_fractional": [["Si", 0.0004, 0.4974, 0.6135], ["Si", 0.1686, 0.8378, 0.6134], ["Si", 0.9996, 0.0002, 0.6133], ["Si", 0.1688, 0.3352, 0.6134], ["Si", 0.338, 0.6683, 0.614], ["Si", 0.3378, 0.1656, 0.6126], ["Si", 0.5036, 0.4997, 0.6164], ["Si", 0.6689, 0.8378, 0.6134], ["Si", 0.4992, 0.997, 0.6125], ["Si", 0.6701, 0.3369, 0.614], ["Si", 0.8447, 0.6717, 0.615], ["Si", 0.8368, 0.1662, 0.6129], ["C", 0.1675, 0.6674, 0.6012], ["C", 0.335, 0.9998, 0.5984], ["C", 0.1691, 0.1672, 0.6008], ["C", 0.3374, 0.5001, 0.6007], ["C", 0.5026, 0.8337, 0.5984], ["C", 0.5027, 0.3353, 0.5998], ["C", 0.6715, 0.6683, 0.6026], ["C", 0.8356, 0.001, 0.5989], ["C", 0.6688, 0.1679, 0.6009], ["C", 0.8364, 0.502, 0.6001], ["C", 0.0029, 0.8365, 0.5991], ["C", 0.002, 0.3336, 0.599], ["Si", 0.1666, 0.6668, 0.558], ["Si", 0.3334, 0.9996, 0.5569], ["Si", 0.167, 0.1667, 0.5577], ["Si", 0.3345, 0.4998, 0.558], ["Si", 0.5004, 0.8332, 0.557], ["Si", 0.5004, 0.334, 0.5576], ["Si", 0.6673, 0.6665, 0.5585], ["Si", 0.8335, 1.0, 0.5571], ["Si", 0.667, 0.1669, 0.5578], ["Si", 0.8337, 0.5005, 0.5576], ["Si", 0.0002, 0.8337, 0.5572], ["Si", 0.0003, 0.3334, 0.5571], ["C", 0.1667, 0.5, 0.5435], ["C", 0.3333, 0.8333, 0.5435], ["C", 0.1667, 1.0, 0.5435], ["C", 0.3333, 0.3333, 0.5435], ["C", 0.5, 0.6667, 0.5435], ["C", 0.5, 0.1667, 0.5435], ["C", 0.6667, 0.5, 0.5435], ["C", 0.8333, 0.8333, 0.5435], ["C", 0.6667, 1.0, 0.5435], ["C", 0.8333, 0.3333, 0.5435], ["C", 0.0, 0.6667, 0.5435], ["C", 0.0, 0.1667, 0.5435], ["Si", 0.1667, 0.5, 0.5011], ["Si", 0.3333, 0.8333, 0.5011], ["Si", 0.1667, 1.0, 0.5011], ["Si", 0.3333, 0.3333, 0.5011], ["Si", 0.5, 0.6667, 0.5011], ["Si", 0.5, 0.1667, 0.5011], ["Si", 0.6667, 0.5, 0.5011], ["Si", 0.8333, 0.8333, 0.5011], ["Si", 0.6667, 1.0, 0.5011], ["Si", 0.8333, 0.3333, 0.5011], ["Si", 0.0, 0.6667, 0.5011], ["Si", 0.0, 0.1667, 0.5011], ["C", 0.1667, 0.6667, 0.487], ["C", 0.3333, 0.0, 0.487], ["C", 0.1667, 0.1667, 0.487], ["C", 0.3333, 0.5, 0.487], ["C", 0.5, 0.8333, 0.487], ["C", 0.5, 0.3333, 0.487], ["C", 0.6667, 0.6667, 0.487], ["C", 0.8333, 0.0, 0.487], ["C", 0.6667, 0.1667, 0.487], ["C", 0.8333, 0.5, 0.487], ["C", 0.0, 0.8333, 0.487], ["C", 0.0, 0.3333, 0.487], ["Si", 0.1667, 0.6667, 0.4447], ["Si", 0.3333, 0.0, 0.4447], ["Si", 0.1667, 0.1667, 0.4447], ["Si", 0.3333, 0.5, 0.4447], ["Si", 0.5, 0.8333, 0.4447], ["Si", 0.5, 0.3333, 0.4447], ["Si", 0.6667, 0.6667, 0.4447], ["Si", 0.8333, 0.0, 0.4447], ["Si", 0.6667, 0.1667, 0.4447], ["Si", 0.8333, 0.5, 0.4447], ["Si", 0.0, 0.8333, 0.4447], ["Si", 0.0, 0.3333, 0.4447], ["C", 1.0, 0.5, 0.4307], ["C", 0.1667, 0.8333, 0.4307], ["C", 0.0, 0.0, 0.4307], ["C", 0.1667, 0.3333, 0.4307], ["C", 0.3333, 0.6667, 0.4307], ["C", 0.3333, 0.1667, 0.4307], ["C", 0.5, 0.5, 0.4307], ["C", 0.6667, 0.8333, 0.4307], ["C", 0.5, 1.0, 0.4307], ["C", 0.6667, 0.3333, 0.4307], ["C", 0.8333, 0.6667, 0.4307], ["C", 0.8333, 0.1667, 0.4307], ["Si", 1.0, 0.5, 0.3883], ["Si", 0.1667, 0.8333, 0.3883], ["Si", 0.0, 0.0, 0.3883], ["Si", 0.1667, 0.3333, 0.3883], ["Si", 0.3333, 0.6667, 0.3883], ["Si", 0.3333, 0.1667, 0.3883], ["Si", 0.5, 0.5, 0.3883], ["Si", 0.6667, 0.8333, 0.3883], ["Si", 0.5, 1.0, 0.3883], ["Si", 0.6667, 0.3333, 0.3883], ["Si", 0.8333, 0.6667, 0.3883], ["Si", 0.8333, 0.1667, 0.3883], ["C", 0.1667, 0.6667, 0.3742], ["C", 0.3333, 0.0, 0.3742], ["C", 0.1667, 0.1667, 0.3742], ["C", 0.3333, 0.5, 0.3742], ["C", 0.5, 0.8333, 0.3742], ["C", 0.5, 0.3333, 0.3742], ["C", 0.6667, 0.6667, 0.3742], ["C", 0.8333, 0.0, 0.3742], ["C", 0.6667, 0.1667, 0.3742], ["C", 0.8333, 0.5, 0.3742], ["C", 0.0, 0.8333, 0.3742], ["C", 0.0, 0.3333, 0.3742], ["H", 0.1667, 0.6667, 0.3502], ["H", 0.3333, 0.0, 0.3502], ["H", 0.1667, 0.1667, 0.3502], ["H", 0.3333, 0.5, 0.3502], ["H", 0.5, 0.8333, 0.3502], ["H", 0.5, 0.3333, 0.3502], ["H", 0.6667, 0.6667, 0.3502], ["H", 0.8333, 0.0, 0.3502], ["H", 0.6667, 0.1667, 0.3502], ["H", 0.8333, 0.5, 0.3502], ["H", 0.0, 0.8333, 0.3502], ["H", 0.0, 0.3333, 0.3502], ["Si", 0.9978, 0.5027, 0.9986], ["Si", 0.1654, 0.8318, 0.9993], ["Si", 0.9946, 0.998, 0.0007], ["Si", 0.1634, 0.3271, 0.996], ["Si", 0.3302, 0.6638, 0.9986], ["Si", 0.331, 0.1641, 0.0021], ["Si", 0.5014, 0.4982, 0.999], ["Si", 0.6639, 0.8329, 0.0017], ["Si", 0.4987, 0.0001, 0.9999], ["Si", 0.6645, 0.3305, 0.0022], ["Si", 0.8304, 0.6691, 0.0018], ["Si", 0.8317, 0.1665, 0.9999], ["C", 0.1648, 0.6646, 0.0135], ["C", 0.3308, 0.9977, 0.0146], ["C", 0.1632, 0.1645, 0.0135], ["C", 0.3316, 0.4964, 0.0118], ["C", 0.496, 0.831, 0.014], ["C", 0.499, 0.3327, 0.0149], ["C", 0.6639, 0.666, 0.0148], ["C", 0.8302, 0.9995, 0.0151], ["C", 0.6658, 0.166, 0.0148], ["C", 0.8315, 0.5005, 0.0138], ["C", 0.9992, 0.8333, 0.0141], ["C", 0.0009, 0.3361, 0.0123], ["Si", 0.1664, 0.6658, 0.0559], ["Si", 0.3327, 0.9991, 0.0564], ["Si", 0.1657, 0.1666, 0.056], ["Si", 0.3325, 0.4989, 0.0552], ["Si", 0.4989, 0.8328, 0.0562], ["Si", 0.4998, 0.3334, 0.0567], ["Si", 0.6658, 0.6664, 0.0567], ["Si", 0.8327, 1.0, 0.0567], ["Si", 0.6664, 0.1662, 0.0566], ["Si", 0.8334, 0.4999, 0.0565], ["Si", 0.0002, 0.8337, 0.0564], ["Si", 0.0011, 0.3346, 0.0553], ["C", 0.1667, 0.5, 0.0704], ["C", 0.3333, 0.8333, 0.0704], ["C", 0.1667, 1.0, 0.0704], ["C", 0.3333, 0.3333, 0.0704], ["C", 0.5, 0.6667, 0.0704], ["C", 0.5, 0.1667, 0.0704], ["C", 0.6667, 0.5, 0.0704], ["C", 0.8333, 0.8333, 0.0704], ["C", 0.6667, 1.0, 0.0704], ["C", 0.8333, 0.3333, 0.0704], ["C", 0.0, 0.6667, 0.0704], ["C", 0.0, 0.1667, 0.0704], ["Si", 0.1667, 0.5, 0.1128], ["Si", 0.3333, 0.8333, 0.1128], ["Si", 0.1667, 1.0, 0.1128], ["Si", 0.3333, 0.3333, 0.1128], ["Si", 0.5, 0.6667, 0.1128], ["Si", 0.5, 0.1667, 0.1128], ["Si", 0.6667, 0.5, 0.1128], ["Si", 0.8333, 0.8333, 0.1128], ["Si", 0.6667, 1.0, 0.1128], ["Si", 0.8333, 0.3333, 0.1128], ["Si", 0.0, 0.6667, 0.1128], ["Si", 0.0, 0.1667, 0.1128], ["C", 0.1667, 0.6667, 0.1269], ["C", 0.3333, 0.0, 0.1269], ["C", 0.1667, 0.1667, 0.1269], ["C", 0.3333, 0.5, 0.1269], ["C", 0.5, 0.8333, 0.1269], ["C", 0.5, 0.3333, 0.1269], ["C", 0.6667, 0.6667, 0.1269], ["C", 0.8333, 0.0, 0.1269], ["C", 0.6667, 0.1667, 0.1269], ["C", 0.8333, 0.5, 0.1269], ["C", 0.0, 0.8333, 0.1269], ["C", 0.0, 0.3333, 0.1269], ["Si", 0.1667, 0.6667, 0.1692], ["Si", 0.3333, 0.0, 0.1692], ["Si", 0.1667, 0.1667, 0.1692], ["Si", 0.3333, 0.5, 0.1692], ["Si", 0.5, 0.8333, 0.1692], ["Si", 0.5, 0.3333, 0.1692], ["Si", 0.6667, 0.6667, 0.1692], ["Si", 0.8333, 0.0, 0.1692], ["Si", 0.6667, 0.1667, 0.1692], ["Si", 0.8333, 0.5, 0.1692], ["Si", 0.0, 0.8333, 0.1692], ["Si", 0.0, 0.3333, 0.1692], ["C", 1.0, 0.5, 0.1832], ["C", 0.1667, 0.8333, 0.1832], ["C", 0.0, 0.0, 0.1832], ["C", 0.1667, 0.3333, 0.1832], ["C", 0.3333, 0.6667, 0.1832], ["C", 0.3333, 0.1667, 0.1832], ["C", 0.5, 0.5, 0.1832], ["C", 0.6667, 0.8333, 0.1832], ["C", 0.5, 1.0, 0.1832], ["C", 0.6667, 0.3333, 0.1832], ["C", 0.8333, 0.6667, 0.1832], ["C", 0.8333, 0.1667, 0.1832], ["Si", 1.0, 0.5, 0.2256], ["Si", 0.1667, 0.8333, 0.2256], ["Si", 0.0, 0.0, 0.2256], ["Si", 0.1667, 0.3333, 0.2256], ["Si", 0.3333, 0.6667, 0.2256], ["Si", 0.3333, 0.1667, 0.2256], ["Si", 0.5, 0.5, 0.2256], ["Si", 0.6667, 0.8333, 0.2256], ["Si", 0.5, 1.0, 0.2256], ["Si", 0.6667, 0.3333, 0.2256], ["Si", 0.8333, 0.6667, 0.2256], ["Si", 0.8333, 0.1667, 0.2256], ["C", 0.1667, 0.6667, 0.2397], ["C", 0.3333, 0.0, 0.2397], ["C", 0.1667, 0.1667, 0.2397], ["C", 0.3333, 0.5, 0.2397], ["C", 0.5, 0.8333, 0.2397], ["C", 0.5, 0.3333, 0.2397], ["C", 0.6667, 0.6667, 0.2397], ["C", 0.8333, 0.0, 0.2397], ["C", 0.6667, 0.1667, 0.2397], ["C", 0.8333, 0.5, 0.2397], ["C", 0.0, 0.8333, 0.2397], ["C", 0.0, 0.3333, 0.2397], ["H", 0.1667, 0.6667, 0.2637], ["H", 0.3333, 0.0, 0.2637], ["H", 0.1667, 0.1667, 0.2637], ["H", 0.3333, 0.5, 0.2637], ["H", 0.5, 0.8333, 0.2637], ["H", 0.5, 0.3333, 0.2637], ["H", 0.6667, 0.6667, 0.2637], ["H", 0.8333, 0.0, 0.2637], ["H", 0.6667, 0.1667, 0.2637], ["H", 0.8333, 0.5, 0.2637], ["H", 0.0, 0.8333, 0.2637], ["H", 0.0, 0.3333, 0.2637], ["Ti", 0.2881, 0.228, 0.9284], ["N", 0.0134, 0.6204, 0.7053], ["O", 0.7188, 0.5569, 0.6977], ["Al", 0.4924, 0.8285, 0.6712], ["Al", 0.7847, 0.8903, 0.8275], ["Al", 0.0003, 0.6253, 0.8475], ["Ti", 0.8089, 0.6909, 0.887], ["O", 0.2288, 0.4313, 0.7648], ["O", 0.9678, 0.9597, 0.8203], ["O", 0.4287, 0.197, 0.7527], ["Ti", 0.1492, 0.9919, 0.8253], ["N", 0.4475, 0.213, 0.914], ["O", 0.1759, 0.6594, 0.8512], ["O", 0.3813, 0.4663, 0.8223], ["Ti", 0.8261, 0.9982, 0.6796], ["O", 0.1609, 0.8187, 0.9633], ["O", 0.1723, 0.5526, 0.9125], ["Ti", 0.0094, 0.7088, 0.7805], ["O", 0.8182, 0.334, 0.7002], ["N", 0.5043, 0.004, 0.9618], ["Al", 0.5951, 0.0703, 0.8363], ["Al", 0.7055, 0.564, 0.8176], ["O", 0.9836, 0.9875, 0.6504], ["Al", 0.4031, 0.3196, 0.8192], ["O", 0.5111, 0.842, 0.9081], ["O", 0.5129, 0.7036, 0.6955], ["Al", 0.181, 0.6985, 0.9393], ["Al", 0.5056, 0.845, 0.9478], ["O", 0.9921, 0.7693, 0.8648], ["N", 0.6051, 0.2085, 0.8607], ["Al", 0.5583, 0.5071, 0.9243], ["O", 0.42, 0.3511, 0.7009], ["O", 0.654, 0.1463, 0.7471], ["Al", 0.6781, 0.8623, 0.8981], ["O", 0.1992, 0.997, 0.6968], ["Al", 0.3392, 0.985, 0.6734], ["O", 0.6711, 0.7024, 0.9153], ["O", 0.5123, 0.4934, 0.9627], ["O", 0.3411, 0.8344, 0.6922], ["O", 0.1526, 0.8534, 0.7998], ["O", 0.9467, 0.8054, 0.9157], ["Ti", 0.3121, 0.1691, 0.7208], ["Al", 0.1223, 0.9042, 0.8951], ["O", 0.3566, 0.6784, 0.6494], ["O", 0.6625, 0.7061, 0.8136], ["O", 0.71, 0.5393, 0.8561], ["O", 0.9061, 0.7461, 0.7547], ["Al", 0.6546, 0.026, 0.777], ["O", 0.4533, 0.9077, 0.851], ["N", 0.1604, 0.3096, 0.9568], ["O", 0.9434, 0.2948, 0.7531], ["O", 0.0803, 0.5898, 0.7661], ["O", 0.82, 0.6669, 0.9644], ["Al", 0.7178, 0.3894, 0.8755], ["Al", 0.4238, 0.1671, 0.8744], ["O", 0.3984, 0.7117, 0.7955], ["Al", 0.8117, 0.5042, 0.9479], ["O", 0.893, 0.6055, 0.8129], ["O", 0.3499, 0.1677, 0.9657], ["O", 0.9822, 0.4718, 0.6506], ["Al", 0.5382, 0.5487, 0.6958], ["Al", 0.2696, 0.4891, 0.9367], ["Ti", 0.9208, 0.4408, 0.7382], ["O", 0.2716, 0.1523, 0.8066], ["O", 0.4262, 0.6457, 0.8619], ["Al", 0.0294, 0.877, 0.6742], ["O", 0.1534, 0.3365, 0.6503], ["Al", 0.9534, 0.1491, 0.9391], ["O", 0.509, 0.48, 0.6535], ["Al", 0.3445, 0.4418, 0.8672], ["Al", 0.5222, 0.7396, 0.736], ["O", 0.223, 0.8125, 0.9055], ["Al", 0.8329, 0.8376, 0.943], ["Ti", 0.8643, 0.5265, 0.6793], ["O", 0.2462, 0.0114, 0.8626], ["O", 0.7694, 0.4276, 0.7571], ["Ti", 0.0116, 0.326, 0.6737], ["O", 0.6705, 0.3524, 0.6509], ["O", 0.4792, 0.9771, 0.6488], ["O", 0.6631, 0.0011, 0.6939], ["O", 0.4013, 0.3077, 0.8586], ["N", 0.3306, 0.6689, 0.9589], ["O", 0.6573, 0.8263, 0.9645], ["O", 0.5998, 0.624, 0.736], ["Al", 0.4698, 0.6518, 0.8223], ["O", 0.9067, 0.4559, 0.8664], ["O", 0.1298, 0.454, 0.7066], ["Ti", 0.594, 0.2616, 0.7722], ["O", 0.9574, 0.2622, 0.9086], ["O", 0.8735, 0.8579, 0.6986], ["O", 0.4949, 0.1531, 0.694], ["O", 0.1661, 0.1741, 0.7372], ["O", 0.8252, 0.9791, 0.9202], ["O", 0.8384, 0.1677, 0.9643], ["Ti", 0.1114, 0.313, 0.7383], ["Al", 0.2134, 0.6641, 0.7076], ["N", 0.3713, 0.4368, 0.9097], ["O", 0.7548, 0.8378, 0.8657], ["O", 0.8544, 0.1647, 0.6498], ["O", 0.9847, 0.5266, 0.9606], ["O", 0.7107, 0.0036, 0.816], ["O", 0.8902, 0.6861, 0.6513], ["O", 0.6425, 0.8913, 0.7549], ["O", 0.1466, 0.0774, 0.9099], ["O", 0.1561, 0.3697, 0.8625], ["O", 0.5711, 0.114, 0.7983], ["Al", 0.258, 0.6063, 0.7726], ["O", 0.972, 0.9906, 0.9642], ["Ti", 0.0454, 0.4086, 0.8847], ["Al", 0.5034, 0.1624, 0.9474], ["Al", 0.502, 0.3044, 0.6695], ["O", 0.3578, 0.1597, 0.6492], ["O", 0.3333, 0.6869, 0.7379], ["O", 0.6684, 0.862, 0.6499], ["Ti", 0.3393, 0.7625, 0.8743], ["Al", 0.6557, 0.1551, 0.7078], ["O", 0.9638, 0.1677, 0.6986], ["Al", 0.7857, 0.7055, 0.7255], ["N", 0.7312, 0.4976, 0.9109], ["O", 0.5802, 0.3911, 0.8017], ["O", 0.1704, 0.8667, 0.65], ["O", 0.6674, 0.3323, 0.9642]]}, "definitions": "The barrier for holes is the channel's valence edge less the insulator's, and that for electrons is the insulator's conduction edge less the channel's. By our own rule, the glass's valence edge passes over one filled level for every 20 anions, which in oxides usually puts it 0.2 to 0.7 eV under the highest, and with nitrogen can put it further. Its conduction edge passes over up to as many empty levels that are spread over fewer than ten atoms.", "run_times": ["r²SCAN and HSE06 on the channel's crystal (8 atoms): 8 s on 16 vCPUs (Intel Xeon).", "melt, quench and vibrations of the glass with PET-MAD, 6 runs (121 atoms): 2,040 to 2,513 s each on 4 vCPUs (AMD EPYC).", "r²SCAN relaxation of the glass in the DFT code, 6 runs (121 atoms): 172 to 491 s each on 16 vCPUs (AMD EPYC, Intel Xeon).", "levels of the glass in the DFT code, once with HSE06 and twice with dielectric-dependent PBE0, 6 runs (121 atoms): 249 to 931 s each on 16 vCPUs (AMD EPYC, Intel Xeon).", "melt and quench of the insulator on the channel with PET-MAD, 10 runs (290 atoms): 516 to 2,586 s each on 16 vCPUs (AMD EPYC, Intel Xeon).", "r²SCAN relaxation of the stack in the DFT code, 10 runs (386 atoms): 250 to 949 s each on 16 vCPUs (Intel Xeon)."]}